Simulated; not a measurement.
{"formula": "Ba2InGa4Al3", "space_group": "P-4m2", "property": "Bader charges", "method": {"name": "r²SCAN, with Bader's analysis of the density", "program": "our DFT code", "known_error": "In our tests on over 100 crystals, our DFT code's and VASP's mean charges of an element differed by 0.01 e in the median, and by about 0.3 e at most, in perchlorates, where our DFT code's match a calculation with all the electrons."}, "notes": ["Sites are numbered by element in the order of the structure's list, and are given only where an element's atoms differ by 0.05 e or more.", "A Bader charge is not an oxidation state: in a salt it's usually smaller, and in an alloy it also counts how the atoms share the space.", "Our own script averages the atoms' charges, and gives any maximum of the density on a bond between two like atoms of a non-metal or metalloid to those atoms.", "Electrons between the atoms, as in an electride, count as an atom's unless the density has a maximum there."], "structure": {"cell": {"a": 4.616, "c": 11.05}, "sites": [["Ba", "2g", 0, 0.5, 0.258], ["In", "1a", 0, 0, 0], ["Ga", "1c", 0.5, 0.5, 0.5], ["Ga", "1d", 0, 0, 0.5], ["Ga", "2g", 0, 0.5, 0.8599], ["Al", "1b", 0.5, 0.5, 0], ["Al", "2g", 0, 0.5, 0.6226]], "relaxed_in": "r²SCAN", "starting_structure": "a calculated one from the Alexandria database"}, "values": {"mean_charges_e": {"Ba": 1.19, "In": -0.13, "Ga": -1.08, "Al": 0.69}, "charges_of_unlike_sites_e": {"Al1": 0.45, "Al2": 0.81}, "mean_basin_volumes_Å3": {"Ba": 26.6, "In": 25.4, "Ga": 26.8, "Al": 16.6}}, "ground_state": {"method": "r²SCAN", "program": "our DFT code", "energy_above_hull_meV_per_atom": 23, "magnetic_order": "none"}, "run_times": {"this_property": ["Our DFT code, r²SCAN single point with Bader charges (10 atoms, 384 k-points): 35 s on 4 vCPUs (AMD EPYC)."]}}